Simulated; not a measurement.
{"property": "core-level binding energies and their shifts (XPS)", "surface": "hydroxylated monoclinic ZrO₂(-111), with 4.5 bridging OH per nm²", "species": "H2Se (hydrogen selenide), after a reaction on the surface. It is split into HSe (bonded to the surface's Zr) and H (bonded to the surface's O). Within the adsorbate 1 Se–H bond opened. Within the slab 1 Zr–O bond opened.", "structure_from": "r²SCAN+rVV10 in our DFT code relaxed it, after a search with a learned potential. That search was for the whole adsorbate and met this product on the way, so other products may lie lower, and the barrier to it wasn't calculated. In that functional it lies at -1.31 eV from the clean slab and the free adsorbate.", "series": ["Core levels of the products of the adsorption of the hydrides of Ge, As, Se and Br on hydroxylated monoclinic ZrO₂(-111), with 4.5 bridging OH per nm², changing the element", "Core levels of the products of the adsorption of the hydrides of group 16 on hydroxylated monoclinic ZrO₂(-111), with 4.5 bridging OH per nm², changing the element", "Core levels of the products of the adsorption of H2Se on hydroxylated crystalline oxides, changing the oxide"], "slab": "The slab was cut from the bulk crystal, with 3 trilayers, of which the lowest is held. Water was split on it, at places that were sought with the learned potential PET-MAD and ranked in r²SCAN+rVV10. Its back has the same ending, which is held too. Here its cell has 14 H, 78 O, 36 Zr and Se in all, on 1.33 nm², which makes 0.75 of the added species per nm². Every OH bridges two Zr, whereas half of those on the like face of HfO₂ are terminal, so the two differ in their sites as well as their cation.", "definition": "A binding energy is the energy that takes one electron out of that atom's core shell, with the other electrons relaxed and the nuclei held, as in the main line of an X-ray photoelectron spectrum (XPS). It counts from the clean face's vacuum level, with the substrate's own lines held where they are on the clean face, as spectra are aligned in practice. A measured spectrum counts from the sample's Fermi level, and so lies several eV lower, so it's the distances between the lines here, the substrate's included, that compare with one. A shift is this line less the other, so that a positive one is a higher binding energy. Its initial-state part is the change in the depth of the shell's Kohn–Sham level without a hole, and its final-state part is the rest, which is negative where the hole is better screened. Satellites, multiplets and vibrations are left out.", "method": "Plane-wave PAW DFT in VASP 6.6.1, in r²SCAN, HSE06 and PBEsol, all on that one structure, with a cutoff of 450 eV, real-space projectors, Gaussian smearing of 0.05 eV, the Γ point, and the Coulomb kernel cut off across the vacuum. The PAW files are H, O, Zr_sv and Se_GW. Each energy is the difference of two self-consistent total energies, with and without the hole (ΔSCF). The hole is spherical and has no spin, and the rest of the core is frozen. The runs have no spin. The electron leaves the slab. Our own classical correction turns the thin slab, with a hole in every cell, into a thick solid with one hole. It treats the hole as a charge in a layered dielectric (after Komsa and Pasquarello, Phys. Rev. Lett. 110, 095505, 2013), whose permittivity is the slab's own answer to a field in r²SCAN. With a hole the bands' fillings are held, with few or no empty bands, so VASP's warnings of too few bands and of their order are expected. The energy is minimised until a step gains under 3 meV, or for at most 16 steps (twice, if those still gain over 30), in PBEsol from the ground state's orbitals, and then in each other functional from the last one's. That aims at the state which grows out of the ground state, though where the hole pulls an empty level down, electrons can drift into it. Charges are Bader's, from critic2, and count the hole's own. They're only a rough guide to a shift, since a hole makes its atom's basin swell, and the border between two atoms of one element moves easily. So a species' gain of Bader electrons overstates what the hole draws from the slab, most of all where its atom is bonded to the surface. A bond here is a distance within about 0.4 Å of the sum of two covalent radii.", "scale": "The calculation gives only differences, so each functional is made to match one measured line of each element, which no shift depends on: Se 3d5/2 at 53.1 eV from the Fermi level in 2H-NbSe₂ (as given by Merentsov et al., 2023), with HSE06 made to match r²SCAN on H2Se gas instead; Zr 3d5/2 at 178.8 eV from the Fermi level in zirconium (as given by the X-Ray Data Booklet), with HSE06 made to match r²SCAN on ZrCl4 gas instead; O 1s at 539.9 eV in H2O gas (as given by Ozaki et al., 2016). ", "known_errors": "Our lab check was on OH, water and small molecules on oxides, half of them on TiO₂. r²SCAN missed 14 measured shifts between two lines of one element in one sample by 0.30 eV on average, or 11% of their mean size (HSE06 by 0.31 eV and PBEsol by 0.29 eV), and by 1.1 at most, and had the right sign in 14 of the 14 of 0.2 eV or more. It missed 4 distances between lines of unlike elements by 0.34 eV on average, or 0.16% (HSE06 by 0.26 eV and PBEsol by 0.53 eV), and by 0.5 at most. That met our own marks. It had no case like this one, with such a species on this sort of substrate, so these values' errors may be larger. A transition metal's own line in a compound is less sure: r²SCAN missed 6 measured shifts of Ti, Cr, Fe and Co between gases by 0.45 eV on average, or 18% (HSE06 by 0.30 eV). The scale of Se and Zr is set in a metallic crystal, and carries over to other materials less well. On such scales r²SCAN's binding energies of gases were off from measurements by -0.1 to +0.1 eV for Sn, -1.2 to -0.3 eV for Ti, -1.1 to -0.3 eV for Cr, +0.3 to +0.4 eV for Fe and +0.2 to +0.9 eV for Co (at most 0.3%), and no other element was tested. A distance between such a line and another element's has that error too, and shifts between like compounds should be surer. On the molecules by which we chose the PAW files, r²SCAN's shifts differed on average from those of all-electron PySCF, whose whole core relaxes, by 0.03 eV for Se (2%; 2 molecules; 0.03 eV in the final-state part alone), 0.05 eV for Zr (2%; 4 molecules; 0.05 eV in the final-state part alone) and 0.03 eV for O (2%; 8 molecules; 0.05 eV in the final-state part alone). In tests on a few insulators and semiconductors, a line moved by 0.03 eV on average and 0.16 at most with the holes twice as far apart, at the same coverage (21 holes, in PBEsol); by 0.03 eV on average and 0.10 at most with a thicker slab (9 holes, in PBEsol); by 0.01 eV on average and 0.08 at most with a finer k-mesh (15 holes, in PBEsol); by 0.03 eV on average and 0.13 at most with a cutoff of 600 eV and exact projectors (9 holes, in r²SCAN). Between our thin slabs of one compound, the distance of the substrate's own lines from each other varies by up to about 0.4 eV (0.7 in SrTiO₃). No shift of a surface species from a free molecule was checked against measurements, and such a one also has the error of the face's vacuum level. The lines are for this coverage, and include the field of the species in the other cells. In three PBEsol tests outside metals, a quarter of the coverage moved a line by 0.14 to 0.37 eV, or 14 to 27% of the species' change to the vacuum level. A line also depends on its structure: bonds 0.02 Å shorter moved one molecule's Hf 4f by 0.22 eV.", "substrate": {"about": "Its own lines are of a hole on one atom near the clean slab's middle, which is only 5 Å under its outermost atoms, moved by their initial-state shifts to the mean of that element's atoms there.", "binding_energy_eV": {"Zr 3d5/2": {"r²SCAN": 186.1, "HSE06": 186.12, "PBEsol": 185.78}, "O 1s": {"r²SCAN": 534.66, "HSE06": 534.63, "PBEsol": 534.83}}, "standard_deviation_of_those_atoms'_levels_in_r²SCAN_eV": {"Zr": 0.05, "O": 0.22}, "electronic_permittivity_in_the_slab's_middle_in_r²SCAN": 4.9, "change_of_the_vacuum_level_from_the_clean_face's_in_r²SCAN_eV": 0.29}, "lines": [{"line": "Se 3d5/2", "atom": "Se1", "which_is": "Se in HSe, bonded to H, and to Zr of the surface", "atoms_like_it_with_itself": 1, "bond_lengths_ang": {"H": [1.47], "surface Zr": [2.77]}, "hydrogen_bonds": ["accepted from O, 2.51 Å from the H", "accepted from O, 2.27 Å from the H"], "height_over_the_clean_face's_outermost_heavy_atom_ang": 1.1, "binding_energy_eV": {"r²SCAN": 58.84, "HSE06": 58.87, "PBEsol": 58.67}, "shifts": [{"from": "free H2Se's Se bonded to 2 H", "eV": {"r²SCAN": -3.63, "HSE06": -3.61, "PBEsol": -3.54}, "initial-state_part_in_r²SCAN_eV": -1.35, "final-state_part_in_r²SCAN_eV": -2.28}], "in_r²SCAN": {"bader_charge_without_and_with_the_hole_e": [-0.51, -0.15], "species'_gain_of_bader_electrons_with_the_hole": 0.3, "correction_for_the_hole's_images_already_included_eV": 2.52}}, {"line": "Zr 3d5/2", "atom": "Zr2", "which_is": "surface Zr bonded to 6 O, and to Se of the species", "atoms_like_it_with_itself": 1, "bond_lengths_ang": {"O": [2.08, 2.11, 2.14, 2.19, 2.2, 2.29], "species Se": [2.77]}, "height_over_the_clean_face's_outermost_heavy_atom_ang": -1.7, "binding_energy_eV": {"r²SCAN": 185.98, "HSE06": 185.99, "PBEsol": 185.67}, "shifts": [{"from": "the substrate's own line", "eV": {"r²SCAN": -0.12, "HSE06": -0.13, "PBEsol": -0.11}, "initial-state_part_in_r²SCAN_eV": -0.04, "final-state_part_in_r²SCAN_eV": -0.08}], "in_r²SCAN": {"bader_charge_without_and_with_the_hole_e": [2.58, 2.56], "correction_for_the_hole's_images_already_included_eV": 2.27}}, {"line": "O 1s", "atom": "O3", "which_is": "surface O bonded to 2 H and Zr", "atoms_like_it_with_itself": 1, "bond_lengths_ang": {"H": [0.97, 0.99], "Zr": [2.32]}, "hydrogen_bonds": ["donated to Se, 2.27 Å from the H"], "height_over_the_clean_face's_outermost_heavy_atom_ang": 1.0, "binding_energy_eV": {"r²SCAN": 538.06, "HSE06": 538.09, "PBEsol": 537.98}, "shifts": [{"from": "the substrate's own line", "eV": {"r²SCAN": 3.4, "HSE06": 3.46, "PBEsol": 3.15}, "initial-state_part_in_r²SCAN_eV": 1.63, "final-state_part_in_r²SCAN_eV": 1.77}], "in_r²SCAN": {"bader_charge_without_and_with_the_hole_e": [-1.34, -0.92], "correction_for_the_hole's_images_already_included_eV": 2.5}}], "agreement_of_the_functionals": {"shifts_whose_sign_they_agree_on": 3, "shifts_whose_sign_they_disagree_on": 0, "their_mean_span": "0.14 eV, or 6% of the shifts' mean size"}, "clean_face's_top_atoms'_binding_energies_in_r²SCAN_eV": ["O bonded to H and 2 Zr, 0.0 Å deep: 535.68", "O bonded to H and 2 Zr, 0.3 Å deep: 536.22", "Zr bonded to 7 O, 1.2 Å deep: 186.55", "O bonded to 3 Zr, 1.2 Å deep: 534.07", "Zr bonded to 6 O, 1.7 Å deep: 185.88", "O bonded to 4 Zr, 2.6 Å deep: 534.58", "Zr bonded to 7 O, 2.0 Å deep: 186.24", "O bonded to 3 Zr, 1.8 Å deep: 534.34", "O bonded to 3 Zr, 2.8 Å deep: 534.17"], "structure": {"about": "In Å, with z along the outward normal. The atoms with lines are numbered, and the rest of the species and the slab's nearest atoms follow.", "cell_ang": [[11.97, 0.0, 0.0], [-4.981, 11.115, 0.0], [0.0, 0.0, 22.0]], "atoms": ["Se1 0.00 0.00 0.00", "Zr2 -0.05 0.40 -2.74", "O3 2.47 2.07 -0.08", "H -1.31 0.49 0.44", "H 2.01 2.92 -0.06", "H 1.78 1.41 0.17", "O -2.03 -0.18 -2.52", "O 0.36 -1.56 -3.41", "O -1.15 2.24 -2.63", "O 2.02 0.00 -2.14", "O 1.20 2.02 -3.58", "O -0.45 0.38 -5.00", "Zr 2.99 1.96 -2.34", "H -1.16 -2.07 -0.83", "O 1.87 3.86 -1.94", "H 5.10 1.37 -0.65", "O 4.69 0.91 -1.39", "O 4.41 3.58 -2.26", "Zr -3.17 1.64 -2.72", "Zr 0.67 -1.46 -5.51", "O -1.70 -2.70 -1.35", "Zr 0.06 3.86 -3.02", "Zr 2.48 -2.01 -2.69", "Zr 0.87 1.93 -5.81", "O 2.00 0.12 -5.64"]}, "run_times": ["the ground state of a slab in VASP, in PBEsol and then r²SCAN and then HSE06, with its answer to a field (129 atoms): 2,726 s on 16 vCPUs (Intel Xeon).", "a core hole of a slab in VASP, in PBEsol and then r²SCAN and then HSE06, 3 runs (129 atoms): 1,735 to 2,082 s each on 16 vCPUs (AMD EPYC, Intel Xeon)."]}